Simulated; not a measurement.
{"formula": "Zr2NiIr", "space_group": "Amm2", "property": "Bader charges", "method": {"name": "r²SCAN, with Bader's analysis of the density", "program": "our DFT code", "known_error": "In our tests on over 100 crystals, our DFT code's and VASP's mean charges of an element differed by 0.01 e in the median, and by about 0.3 e at most, in perchlorates, where our DFT code's match a calculation with all the electrons."}, "notes": ["A Bader charge is not an oxidation state: in a salt it's usually smaller, and in an alloy it also counts how the atoms share the space.", "Our own script averages the atoms' charges, and gives any maximum of the density on a bond between two like atoms of a non-metal or metalloid to those atoms.", "Electrons between the atoms, as in an electride, count as an atom's unless the density has a maximum there.", "The values leave out spin–orbit coupling."], "caution": "The crystal's structure or ground state is in some doubt; see the notes after the results.", "values": {"mean_charges_e": {"Zr": 1.59, "Ni": -1.19, "Ir": -1.99}, "mean_basin_volumes_Å3": {"Zr": 13.9, "Ni": 18.2, "Ir": 24.4}}, "structure": {"cell": {"a": 4.188, "b": 3.332, "c": 10.085}, "sites": [["Zr", "2a", 0, 0, 0], ["Zr", "2b", 0.5, 0, 0.282], ["Ni", "2a", 0, 0, 0.7308], ["Ir", "2b", 0.5, 0, 0.5555]], "relaxed_in": "r²SCAN", "starting_structure": "a calculated one from the Alexandria database"}, "ground_state": {"method": "r²SCAN", "program": "our DFT code", "energy_above_hull_meV_per_atom": 16, "magnetic_order": "none"}, "notes_on_the_results": {"notes": ["The remaining notes are on the crystal's structure and ground state.", "The crystal lies 16 meV per atom above another structure of this formula, one built by analogy with a form of NiIrGe₂, in space group Pmn2_1."]}, "run_times": {"this_property": ["Our DFT code, r²SCAN single point with Bader charges (4 atoms, 3,000 k-points): 45 s on 4 vCPUs (Intel Xeon)."]}}